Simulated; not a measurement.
{"material": "NiSi₂ on InGaAs₂(001)", "family": "semiconductors under one contact", "design": {"semiconductor": "InGaAs2", "face": "(001)", "contact": "NiSi2"}, "name": "NiSi₂ on InGaAs₂(001)", "semiconductor": "InGaAs2", "semiconductor_face": "(001)", "contact": "NiSi2", "contact_structure": "fluorite type", "contact_space_group": "Fm-3m", "spin": "none, so any magnetic order is left out", "terminating_element": null, "segregated_element": null, "method": "Periodic cells of alternating semiconductor and contact, each with two interfaces and its own orientation of the contact, which takes the strain. The learned potential PET-MAD chose each cell's endings and arrangement. Our DFT code then relaxed all but the semiconductor's middle in r²SCAN (PAW, 480 eV). A barrier joins r²SCAN's Fermi level to the bulk's HSE06 band edges through the electrostatic potential in that middle, with spin–orbit coupling in the valence edge. It and the interface energy are means of the cell's two interfaces. The interface energy is against the bulk semiconductor and the strained contact, whose strain energy is the learned potential's, at the chemical potentials given, which are in the middle of any range that is left free, and against the pure element for any added atoms. That with no reservoir has each cell at the potentials that favour it least, of those that the two crystals allow with the difference between the two mixed elements held as given. A relaxation has settled once its forces are under 0.12 eV/Å and the next step promises under 0.03 eV, or once they are under 0.35 eV/Å and two steps have gained under 0.03 eV.", "check_against_measurements": {"summary": "The calculated electron barriers were compared with 84 published values, for cleanly laid metals and a few silicides on 16 semiconductors, and their difference between two semiconductors under one contact was 0.42 eV off (root mean square), or 0.38 eV without two partly finished cases. Diamond, SiC, GaN and ZnO were then set aside, as their barriers had been 0.6 to 1.2 eV off in separate checks of changing the contact, and on the other eleven it was 0.30 eV off, against 0.58 eV for predicting none, with barriers that were 0.16 eV too low on average, and nearly 0.4 eV on ZnS, ZnTe and CdTe. The difference between two contacts on one III–V crystal was worse than predicting none, and so was that between two nitrides or other such compounds on Si or Ge. On Ge, counting a later comparison, six of the seven contacts that were calculated under 0.35 eV measure 0.49 to 0.60. The ordered alloys, InAs, GaSb, AlSb, AlP, BP, BAs, BeTe, CdSe, the polar faces of CdS, compound contacts on any of these but Si and Ge, hole barriers, interface energies and the effect of changing the face are unchecked.", "properties": {"electron barrier": {"bar": "missed, with an error in a change of 0.42 eV, against a bar of 0.40 and 1.50 for predicting no change, once two partly finished cases are counted", "least_change_taken_as_resolved": "0.45 eV"}}, "failed": {"a barrier's change between two contacts on one III–V crystal": "an error in a change of 0.22 eV, against a bar of 0.40 and 0.17 for predicting no change", "a barrier's change between two nitrides or other such compounds on Si or Ge": "an error in a change of 0.36 eV, against a bar of 0.40 and 0.26 for predicting no change"}}, "notes": ["arsenic's chemical potential is against its layers as r²SCAN relaxed them, which lie much further apart than in grey arsenic", "every interface is clean and at 0 K; the search lets the outer 3 to 4 Å of each crystal mix, which for a reactive metal can take up most or all of the contact, as that may be only 11 Å thick", "the search is short and can miss the lowest arrangement, and the barriers have no image lowering or band bending", "the k-mesh is shifted to leave out the zone's centre, so states at a band's very edge aren't sampled; a negative barrier means that the Fermi level lies in the band, and its size is rough", "VASP supplied the band edges' small steps from the k-mesh to the true extrema, and the spin–orbit shift", "the two mixed elements' chemical potentials differ as the energies of formation of InAs and GaAs do, or as nearly as the contact allows", "InGaAs₂ is an ordered crystal, which stands for the alloy with equal parts"], "caution": "Some of these results are doubtful; see the notes after them.", "electron_barrier_eV": -0.02, "hole_barrier_eV": 0.54, "hse06_band_gap_eV": 0.52, "interface_energy_J_per_m2": 1.18, "interface_energy_with_no_reservoir_J_per_m2": 1.49, "values_are": "means over the cells", "cells_without_a_result": 0, "barrier_standard_error_eV": 0.1, "barrier_standard_error_is": "from the 0.14 eV by which such a contact's cells usually scatter", "chemical_potentials_against_the_elements_eV": {"In": -0.36, "Ga": -0.49, "As": -0.36, "Ni": -0.53, "Si": -0.26}, "cells": [{"contact_face": "(100)", "contact_strains_percent": [-2.4, -2.4], "area_angstrom2": 69.0, "formula": "As28Ga14In14Ni30Si50", "electron_barrier_eV": -0.01, "hole_barrier_eV": 0.53, "interface_energy_J_per_m2": 1.16, "rough_electron_barriers_at_the_semiconductors_upper_and_lower_faces_from_the_field_in_its_middle_eV": [0.18, -0.19], "depth_of_the_deepest_atom_whose_bonding_differs_from_the_bulks_angstrom": 3.9, "k_mesh": [4, 4, 1], "largest_force_eV_per_angstrom": 0.044, "relaxation_settled": true, "thickest_mixed_layer_angstrom": 0.0, "contact_atoms": 80, "contact_atoms_over_3.6_angstrom_from_the_semiconductors": 56, "structure_from_the_learned_potential": {"lattice_angstrom": [[8.308, 0.0, 0.0], [0.0, 8.308, 0.0], [2.148, 0.491, 34.946]], "species": ["Ni", "Ni", "Ni", "Ni", "Ni", "Si", "Si", "Si", "Si", "Si", "Si", "Si", "Si", "Si", "Si", "Ni", "Ni", "Ni", "Ni", "Ni", "As", "As", "As", "As", "In", "In", "Ga", "Ga", "Ga", "Ga", "As", "As", "As", "As", "In", "In", "In", "In", "As", "As", "As", "As", "Ga", "Ga", "Ga", "Ga", "As", "As", "As", "As", "In", "In", "In", "In", "As", "As", "As", "As", "Ga", "Ga", "Ga", "Ga", "As", "As", "As", "As", "In", "In", "In", "In", "As", "As", "As", "As", "Ga", "Ga", "Ni", "Ni", "Ni", "Ni", "Ni", "Si", "Si", "Si", "Si", "Si", "Si", "Si", "Si", "Si", "Si", "Ni", "Ni", "Ni", "Ni", "Ni", "Si", "Si", "Si", "Si", "Si", "Si", "Si", "Si", "Si", "Si", "Ni", "Ni", "Ni", "Ni", "Ni", "Si", "Si", "Si", "Si", "Si", "Si", "Si", "Si", "Si", "Si", "Ni", "Ni", "Ni", "Ni", "Ni", "Si", "Si", "Si", "Si", "Si", "Si", "Si", "Si", "Si", "Si"], "cartesian_positions_angstrom": [[5.456, 3.71, -12.949], [7.067, 0.44, -12.949], [3.769, 7.067, -12.958], [0.446, 5.389, -12.962], [2.106, 2.075, -12.902], [4.633, 5.402, -11.604], [6.263, 2.075, -11.449], [7.89, 7.052, -11.61], [2.108, 6.226, -11.536], [3.803, 2.868, -11.537], [5.412, 7.92, -11.508], [0.412, 1.281, -11.532], [7.115, 4.537, -11.511], [2.92, 0.371, -11.483], [1.292, 3.777, -11.482], [1.173, 7.874, -10.272], [6.266, 6.229, -10.284], [3.037, 4.574, -10.268], [4.559, 1.197, -10.136], [7.964, 2.953, -10.132], [0.961, 1.457, -8.86], [3.236, 2.674, -8.86], [4.675, 5.594, -8.709], [7.864, 6.822, -8.696], [6.256, 2.089, -8.38], [2.126, 6.252, -8.425], [-0.035, 0.148, -6.868], [8.178, 4.296, -8.015], [4.381, -0.162, -8.05], [4.218, 3.99, -6.871], [6.023, 8.345, -5.952], [6.466, 4.116, -5.946], [2.259, -0.051, -6.027], [1.921, 4.205, -6.034], [6.231, 6.231, -4.323], [6.231, 2.077, -4.323], [2.077, 6.231, -4.323], [2.077, 2.077, -4.323], [0.0, 6.231, -2.726], [8.308, 2.077, -2.726], [4.154, 6.231, -2.726], [4.154, 2.077, -2.726], [0.0, 0.0, -1.363], [8.308, 4.154, -1.363], [4.154, 0.0, -1.363], [4.154, 4.154, -1.363], [6.231, 8.308, 0.0], [6.231, 4.154, 0.0], [2.077, 0.0, 0.0], [2.077, 4.154, 0.0], [6.231, 6.231, 1.597], [6.231, 2.077, 1.597], [2.077, 6.231, 1.597], [2.077, 2.077, 1.597], [0.0, 6.231, 3.195], [8.308, 2.077, 3.195], [4.154, 6.231, 3.195], [4.154, 2.077, 3.195], [0.0, 0.0, 4.557], [8.308, 4.154, 4.557], [4.154, 0.0, 4.557], [4.154, 4.154, 4.557], [6.233, 8.199, 5.952], [6.247, 4.072, 5.884], [2.058, 0.007, 5.977], [2.077, 4.184, 5.904], [6.341, 1.995, 7.506], [2.066, 2.125, 7.527], [2.021, 6.217, 7.575], [6.164, 6.064, 7.561], [4.22, 2.858, 8.874], [8.252, 5.93, 9.215], [4.129, 6.557, 9.334], [0.072, 2.333, 9.332], [4.634, 0.619, 9.68], [7.6, 8.229, 9.794], [7.784, 4.228, 10.976], [2.641, 5.914, 11.124], [4.187, 2.519, 11.174], [5.787, 7.531, 11.188], [0.903, 1.016, 11.198], [5.951, 3.404, 12.258], [6.754, 5.824, 12.327], [3.417, 4.211, 12.391], [1.749, 7.588, 12.366], [7.538, 0.057, 12.401], [0.99, 5.072, 12.42], [5.027, 0.907, 12.463], [2.566, 1.748, 12.488], [0.111, 2.643, 12.489], [4.213, 6.694, 12.531], [6.74, 1.74, 13.812], [0.085, 6.711, 13.808], [5.107, 5.014, 13.834], [3.389, 0.062, 13.902], [1.766, 3.428, 13.91], [2.579, 1.738, 15.201], [7.569, 0.069, 15.158], [4.26, 6.698, 15.178], [0.926, 5.08, 15.191], [5.918, 3.381, 15.176], [6.749, 5.879, 15.159], [3.444, 4.228, 15.191], [0.087, 2.568, 15.182], [5.082, 0.906, 15.179], [1.731, 7.541, 15.185], [7.575, 4.227, 16.562], [4.255, 2.559, 16.566], [0.911, 0.902, 16.563], [5.915, 7.545, 16.55], [2.598, 5.891, 16.567], [0.096, 2.565, 17.928], [5.081, 0.897, 17.922], [1.759, 7.552, 17.922], [6.747, 5.887, 17.919], [3.43, 4.225, 17.924], [4.257, 6.721, 17.933], [0.934, 5.056, 17.924], [5.914, 3.396, 17.922], [2.588, 1.73, 17.921], [7.567, 0.068, 17.925], [5.091, 5.054, 19.296], [1.772, 3.392, 19.282], [6.733, 1.734, 19.286], [3.417, 0.076, 19.297], [0.1, 6.718, 19.293], [5.917, 3.389, 20.674], [2.593, 1.74, 20.673], [7.571, 0.08, 20.66], [4.256, 6.719, 20.666], [0.941, 5.048, 20.659], [1.753, 7.556, 20.671], [6.756, 5.881, 20.672], [3.434, 4.218, 20.676], [0.1, 2.564, 20.643], [5.075, 0.91, 20.679]]}, "structure_relaxed_in_r2scan": {"lattice_angstrom": [[8.308, 0.0, 0.0], [0.0, 8.308, 0.0], [2.188, 0.485, 35.083]], "species": ["Ni", "Ni", "Ni", "Ni", "Ni", "Si", "Si", "Si", "Si", "Si", "Si", "Si", "Si", "Si", "Si", "Ni", "Ni", "Ni", "Ni", "Ni", "As", "As", "As", "As", "In", "In", "Ga", "Ga", "Ga", "Ga", "As", "As", "As", "As", "In", "In", "In", "In", "As", "As", "As", "As", "Ga", "Ga", "Ga", "Ga", "As", "As", "As", "As", "In", "In", "In", "In", "As", "As", "As", "As", "Ga", "Ga", "Ga", "Ga", "As", "As", "As", "As", "In", "In", "In", "In", "As", "As", "As", "As", "Ga", "Ga", "Ni", "Ni", "Ni", "Ni", "Ni", "Si", "Si", "Si", "Si", "Si", "Si", "Si", "Si", "Si", "Si", "Ni", "Ni", "Ni", "Ni", "Ni", "Si", "Si", "Si", "Si", "Si", "Si", "Si", "Si", "Si", "Si", "Ni", "Ni", "Ni", "Ni", "Ni", "Si", "Si", "Si", "Si", "Si", "Si", "Si", "Si", "Si", "Si", "Ni", "Ni", "Ni", "Ni", "Ni", "Si", "Si", "Si", "Si", "Si", "Si", "Si", "Si", "Si", "Si"], "cartesian_positions_angstrom": [[5.4, 3.722, -13.022], [7.041, 0.429, -13.041], [3.74, 7.043, -13.038], [0.384, 5.411, -13.055], [2.067, 2.062, -12.988], [4.589, 5.402, -11.627], [6.249, 2.089, -11.555], [7.853, 7.054, -11.648], [2.059, 6.212, -11.604], [3.746, 2.863, -11.616], [5.396, 7.904, -11.601], [0.385, 1.259, -11.592], [7.073, 4.552, -11.564], [2.882, 0.349, -11.576], [1.253, 3.784, -11.606], [1.167, 7.854, -10.298], [6.228, 6.234, -10.28], [2.947, 4.549, -10.338], [4.537, 1.194, -10.257], [7.971, 2.967, -10.247], [0.788, 1.465, -8.86], [3.195, 2.656, -8.907], [4.412, 5.629, -8.835], [8.082, 6.672, -8.762], [6.108, 2.471, -8.577], [2.973, 7.866, -8.495], [-0.081, 0.043, -6.865], [8.329, 4.298, -7.946], [5.731, -0.341, -8.63], [4.198, 4.091, -6.922], [5.996, 8.302, -5.953], [6.433, 4.152, -5.917], [2.16, -0.027, -5.929], [1.926, 4.16, -5.99], [6.231, 6.231, -4.323], [6.231, 2.077, -4.323], [2.077, 6.231, -4.323], [2.077, 2.077, -4.323], [0.0, 6.231, -2.726], [8.308, 2.077, -2.726], [4.154, 6.231, -2.726], [4.154, 2.077, -2.726], [0.0, 0.0, -1.363], [8.308, 4.154, -1.363], [4.154, 0.0, -1.363], [4.154, 4.154, -1.363], [6.231, 8.308, 0.0], [6.231, 4.154, 0.0], [2.077, 0.0, 0.0], [2.077, 4.154, 0.0], [6.231, 6.231, 1.597], [6.231, 2.077, 1.597], [2.077, 6.231, 1.597], [2.077, 2.077, 1.597], [0.0, 6.231, 3.195], [8.308, 2.077, 3.195], [4.154, 6.231, 3.195], [4.154, 2.077, 3.195], [0.0, 0.0, 4.557], [8.308, 4.154, 4.557], [4.154, 0.0, 4.557], [4.154, 4.154, 4.557], [6.231, 8.206, 5.948], [6.248, 4.067, 5.878], [2.055, 0.038, 5.956], [2.072, 4.202, 5.9], [6.366, 2.003, 7.532], [2.094, 2.149, 7.545], [1.97, 6.259, 7.568], [6.12, 6.054, 7.557], [4.243, 2.855, 8.878], [8.196, 5.968, 9.176], [4.082, 6.532, 9.266], [0.104, 2.353, 9.35], [4.647, 0.591, 9.669], [7.538, 8.274, 9.76], [7.795, 4.246, 10.976], [2.699, 5.921, 11.152], [4.223, 2.52, 11.192], [5.791, 7.524, 11.217], [0.907, 0.999, 11.193], [5.982, 3.422, 12.265], [6.76, 5.819, 12.351], [3.44, 4.206, 12.421], [1.762, 7.583, 12.374], [7.553, 0.041, 12.408], [1.021, 5.064, 12.419], [5.033, 0.897, 12.476], [2.579, 1.742, 12.481], [0.134, 2.64, 12.486], [4.238, 6.701, 12.576], [6.753, 1.739, 13.819], [0.098, 6.695, 13.824], [5.116, 5.012, 13.87], [3.39, 0.065, 13.931], [1.781, 3.415, 13.93], [2.588, 1.736, 15.234], [7.581, 0.063, 15.169], [4.27, 6.697, 15.207], [0.935, 5.071, 15.214], [5.922, 3.371, 15.198], [6.759, 5.874, 15.188], [3.453, 4.218, 15.218], [0.096, 2.562, 15.2], [5.091, 0.906, 15.196], [1.73, 7.538, 15.211], [7.582, 4.217, 16.599], [4.266, 2.552, 16.61], [0.912, 0.898, 16.604], [5.927, 7.543, 16.58], [2.604, 5.89, 16.599], [0.099, 2.558, 17.969], [5.089, 0.89, 17.955], [1.764, 7.548, 17.955], [6.746, 5.878, 17.947], [3.429, 4.221, 17.952], [4.262, 6.719, 17.959], [0.943, 5.046, 17.952], [5.918, 3.392, 17.96], [2.593, 1.726, 17.95], [7.567, 0.066, 17.958], [5.082, 5.052, 19.332], [1.777, 3.388, 19.328], [6.738, 1.729, 19.334], [3.429, 0.072, 19.328], [0.102, 6.708, 19.312], [5.913, 3.385, 20.722], [2.599, 1.73, 20.716], [7.577, 0.064, 20.703], [4.251, 6.711, 20.715], [0.928, 5.048, 20.707], [1.758, 7.557, 20.697], [6.758, 5.869, 20.705], [3.426, 4.217, 20.735], [0.102, 2.563, 20.699], [5.084, 0.897, 20.73]]}}, {"contact_face": "(311)", "contact_strains_percent": [2.9, -7.0], "area_angstrom2": 69.0, "formula": "As31Ga16In14Ni25Si41", "electron_barrier_eV": -0.04, "hole_barrier_eV": 0.55, "interface_energy_J_per_m2": 1.19, "rough_electron_barriers_at_the_semiconductors_upper_and_lower_faces_from_the_field_in_its_middle_eV": [0.02, -0.09], "depth_of_the_deepest_atom_whose_bonding_differs_from_the_bulks_angstrom": 4.7, "k_mesh": [4, 4, 1], "largest_force_eV_per_angstrom": 0.087, "relaxation_settled": true, "thickest_mixed_layer_angstrom": 0.0, "contact_atoms": 66, "contact_atoms_over_3.6_angstrom_from_the_semiconductors": 41, "structure_from_the_learned_potential": {"lattice_angstrom": [[8.308, 0.0, 0.0], [0.0, 8.308, 0.0], [-3.037, -3.39, 34.77]], "species": ["Si", "Si", "Si", "Si", "Si", "Si", "Ni", "Ni", "Ni", "Si", "Si", "Si", "Si", "Si", "Si", "Ni", "Ni", "Ni", "As", "In", "As", "As", "In", "Ga", "Ga", "Ga", "Ga", "As", "As", "As", "As", "As", "In", "In", "In", "In", "As", "As", "As", "As", "Ga", "Ga", "Ga", "Ga", "As", "As", "As", "As", "In", "In", "In", "In", "As", "As", "As", "As", "Ga", "Ga", "Ga", "Ga", "As", "As", "As", "As", "In", "In", "In", "In", "As", "As", "As", "As", "Ga", "Ga", "Ga", "Ga", "As", "As", "As", "Ni", "Ni", "Si", "Si", "Ni", "Si", "Ni", "Si", "Si", "Ni", "Ni", "Ni", "Si", "Si", "Si", "Si", "Si", "Si", "Ni", "Ni", "Ni", "Si", "Si", "Si", "Si", "Si", "Si", "Ni", "Ni", "Ni", "Si", "Si", "Si", "Si", "Si", "Si", "Ni", "Ni", "Ni", "Si", "Si", "Si", "Si", "Si", "Si", "Ni", "Ni", "Ni"], "cartesian_positions_angstrom": [[0.822, 7.508, -13.446], [3.571, 4.741, -13.42], [6.374, 1.964, -13.464], [6.166, 4.55, -12.576], [0.619, 1.805, -12.566], [3.39, 7.336, -12.613], [7.372, 0.2, -12.305], [1.838, 5.742, -12.229], [4.585, 2.944, -12.467], [0.21, 4.199, -11.6], [5.746, 7.033, -11.586], [3.035, 1.467, -11.692], [0.032, 6.776, -11.139], [3.021, 3.962, -11.0], [5.618, 1.26, -11.164], [6.756, 5.326, -10.525], [1.36, 2.511, -10.537], [4.009, 8.077, -10.568], [4.948, 4.287, -9.449], [2.411, 6.41, -9.598], [8.302, 2.118, -8.67], [-0.148, 6.176, -8.669], [2.898, 1.401, -8.722], [-0.153, -0.011, -7.292], [8.381, 4.116, -7.206], [4.065, -0.812, -7.224], [4.26, 4.968, -7.163], [5.772, 2.021, -8.937], [6.099, 8.306, -5.955], [6.276, 4.181, -5.917], [1.985, -0.03, -5.975], [2.199, 4.164, -5.971], [6.231, 6.231, -4.323], [6.231, 2.077, -4.323], [2.077, 6.231, -4.323], [2.077, 2.077, -4.323], [0.0, 6.231, -2.726], [8.308, 2.077, -2.726], [4.154, 6.231, -2.726], [4.154, 2.077, -2.726], [0.0, 0.0, -1.363], [8.308, 4.154, -1.363], [4.154, 0.0, -1.363], [4.154, 4.154, -1.363], [6.231, 8.308, 0.0], [6.231, 4.154, 0.0], [2.077, 0.0, 0.0], [2.077, 4.154, 0.0], [6.231, 6.231, 1.597], [6.231, 2.077, 1.597], [2.077, 6.231, 1.597], [2.077, 2.077, 1.597], [0.0, 6.231, 3.195], [8.308, 2.077, 3.195], [4.154, 6.231, 3.195], [4.154, 2.077, 3.195], [0.0, 0.0, 4.557], [8.308, 4.154, 4.557], [4.154, 0.0, 4.557], [4.154, 4.154, 4.557], [6.224, 8.352, 5.988], [6.237, 4.102, 5.91], [2.08, 0.031, 5.945], [2.076, 4.104, 5.871], [2.096, 6.178, 7.406], [6.271, 6.182, 7.462], [2.126, 2.119, 7.576], [6.164, 2.13, 7.663], [4.149, 5.98, 8.989], [0.065, 6.3, 9.038], [0.039, 2.291, 9.195], [4.09, 2.196, 9.336], [4.095, 8.15, 10.057], [0.148, 0.128, 10.335], [0.045, 4.396, 10.602], [3.634, 4.52, 11.02], [6.24, 7.957, 11.289], [2.197, 7.826, 11.623], [6.198, 4.694, 12.119], [1.959, 5.574, 12.571], [4.676, 2.862, 12.639], [0.447, 3.927, 13.021], [3.089, 1.176, 13.131], [6.292, 6.855, 13.323], [5.637, 0.808, 13.199], [7.082, 2.457, 13.714], [2.894, 3.773, 13.729], [0.214, 6.448, 13.798], [1.304, 2.172, 14.308], [7.034, 4.835, 14.413], [4.209, 7.866, 14.449], [7.94, 0.438, 14.498], [2.67, 6.233, 14.667], [5.275, 3.423, 14.769], [5.268, 6.063, 15.338], [2.429, 0.491, 15.476], [8.012, 3.215, 15.662], [0.901, 7.208, 15.938], [3.617, 4.467, 15.916], [6.373, 1.672, 15.986], [2.075, 2.891, 16.378], [4.838, 0.131, 16.498], [7.661, 5.653, 16.417], [4.668, 2.717, 17.121], [7.447, 8.258, 17.047], [1.931, 5.496, 17.085], [0.392, 3.955, 17.7], [3.096, 1.205, 17.656], [5.924, 6.678, 17.605], [1.56, 7.928, 18.005], [4.354, 5.14, 18.005], [7.109, 2.378, 18.026], [4.179, 7.752, 18.81], [6.939, 4.977, 18.825], [1.398, 2.213, 18.856], [8.119, 0.658, 19.191], [2.63, 6.177, 19.182], [5.387, 3.404, 19.219], [1.076, 4.646, 19.767], [3.818, 1.873, 19.774], [6.589, 7.398, 19.738], [3.656, 4.457, 20.402], [6.428, 1.684, 20.453], [0.867, 7.218, 20.31], [7.648, 5.689, 20.911], [2.107, 2.931, 20.956], [4.882, 0.147, 20.911]]}, "structure_relaxed_in_r2scan": {"lattice_angstrom": [[8.308, 0.0, 0.0], [0.0, 8.308, 0.0], [-3.018, -3.415, 34.784]], "species": ["Si", "Si", "Si", "Si", "Si", "Si", "Ni", "Ni", "Ni", "Si", "Si", "Si", "Si", "Si", "Si", "Ni", "Ni", "Ni", "As", "In", "As", "As", "In", "Ga", "Ga", "Ga", "Ga", "As", "As", "As", "As", "As", "In", "In", "In", "In", "As", "As", "As", "As", "Ga", "Ga", "Ga", "Ga", "As", "As", "As", "As", "In", "In", "In", "In", "As", "As", "As", "As", "Ga", "Ga", "Ga", "Ga", "As", "As", "As", "As", "In", "In", "In", "In", "As", "As", "As", "As", "Ga", "Ga", "Ga", "Ga", "As", "As", "As", "Ni", "Ni", "Si", "Si", "Ni", "Si", "Ni", "Si", "Si", "Ni", "Ni", "Ni", "Si", "Si", "Si", "Si", "Si", "Si", "Ni", "Ni", "Ni", "Si", "Si", "Si", "Si", "Si", "Si", "Ni", "Ni", "Ni", "Si", "Si", "Si", "Si", "Si", "Si", "Ni", "Ni", "Ni", "Si", "Si", "Si", "Si", "Si", "Si", "Ni", "Ni", "Ni"], "cartesian_positions_angstrom": [[0.815, 7.522, -13.495], [3.575, 4.758, -13.45], [6.378, 1.987, -13.517], [6.15, 4.571, -12.609], [0.609, 1.842, -12.665], [3.385, 7.352, -12.64], [7.386, 0.236, -12.341], [1.838, 5.757, -12.251], [4.595, 2.954, -12.493], [0.187, 4.235, -11.686], [5.772, 7.056, -11.626], [3.017, 1.493, -11.748], [0.017, 6.804, -11.179], [2.999, 3.967, -11.063], [5.615, 1.29, -11.22], [6.77, 5.334, -10.55], [1.301, 2.536, -10.641], [4.013, 8.101, -10.618], [4.915, 4.27, -9.489], [2.389, 6.46, -9.62], [8.354, 2.079, -8.668], [-0.138, 6.161, -8.673], [2.836, 1.375, -8.802], [-0.119, -0.023, -7.293], [8.381, 4.085, -7.22], [4.063, -0.89, -7.111], [4.26, 4.917, -7.182], [5.659, 1.968, -8.945], [6.127, 8.309, -5.942], [6.279, 4.166, -5.903], [1.996, -0.019, -5.939], [2.192, 4.168, -5.954], [6.231, 6.231, -4.323], [6.231, 2.077, -4.323], [2.077, 6.231, -4.323], [2.077, 2.077, -4.323], [0.0, 6.231, -2.726], [8.308, 2.077, -2.726], [4.154, 6.231, -2.726], [4.154, 2.077, -2.726], [0.0, 0.0, -1.363], [8.308, 4.154, -1.363], [4.154, 0.0, -1.363], [4.154, 4.154, -1.363], [6.231, 8.308, 0.0], [6.231, 4.154, 0.0], [2.077, 0.0, 0.0], [2.077, 4.154, 0.0], [6.231, 6.231, 1.597], [6.231, 2.077, 1.597], [2.077, 6.231, 1.597], [2.077, 2.077, 1.597], [0.0, 6.231, 3.195], [8.308, 2.077, 3.195], [4.154, 6.231, 3.195], [4.154, 2.077, 3.195], [0.0, 0.0, 4.557], [8.308, 4.154, 4.557], [4.154, 0.0, 4.557], [4.154, 4.154, 4.557], [6.222, 8.363, 5.987], [6.236, 4.113, 5.916], [2.08, 0.031, 5.945], [2.075, 4.11, 5.871], [2.114, 6.18, 7.428], [6.281, 6.198, 7.479], [2.107, 2.122, 7.572], [6.161, 2.141, 7.672], [4.167, 6.002, 9.021], [0.074, 6.301, 9.041], [0.03, 2.299, 9.192], [4.067, 2.22, 9.316], [4.076, 8.184, 10.095], [0.15, 0.13, 10.344], [0.067, 4.407, 10.641], [3.588, 4.487, 11.02], [6.231, 7.991, 11.295], [2.174, 7.848, 11.66], [6.185, 4.722, 12.095], [1.968, 5.574, 12.579], [4.695, 2.882, 12.64], [0.47, 3.93, 13.052], [3.106, 1.184, 13.17], [6.299, 6.855, 13.318], [5.625, 0.813, 13.223], [7.103, 2.43, 13.694], [2.888, 3.757, 13.722], [0.216, 6.435, 13.822], [1.317, 2.172, 14.342], [7.04, 4.809, 14.392], [4.209, 7.87, 14.476], [7.996, 0.44, 14.525], [2.676, 6.229, 14.673], [5.287, 3.439, 14.756], [5.262, 6.035, 15.351], [2.41, 0.479, 15.494], [7.986, 3.192, 15.662], [0.902, 7.186, 15.946], [3.605, 4.447, 15.89], [6.335, 1.655, 15.949], [2.053, 2.888, 16.395], [4.82, 0.113, 16.518], [7.656, 5.632, 16.416], [4.652, 2.714, 17.104], [7.442, 8.261, 17.037], [1.926, 5.478, 17.086], [0.374, 3.944, 17.686], [3.076, 1.207, 17.64], [5.928, 6.673, 17.595], [1.566, 7.911, 18.0], [4.357, 5.127, 17.974], [7.095, 2.358, 18.005], [4.17, 7.757, 18.792], [6.936, 4.976, 18.815], [1.4, 2.224, 18.855], [8.127, 0.663, 19.178], [2.649, 6.157, 19.161], [5.385, 3.395, 19.191], [1.089, 4.64, 19.751], [3.81, 1.873, 19.748], [6.607, 7.388, 19.708], [3.676, 4.462, 20.391], [6.444, 1.692, 20.443], [0.881, 7.213, 20.299], [7.659, 5.671, 20.893], [2.117, 2.938, 20.958], [4.89, 0.154, 20.86]]}}], "notes_on_the_results": {"notes": ["at electron barriers under 0.17 eV the Fermi level is inside r²SCAN's own conduction band, whose electrons may hold the barrier up", "the search could add or remove atoms at the chemical potentials given, as if from a reservoir, and the interface energy includes what that gained; had the two crystals been their only source, with pure elements left over or the alloy's proportions shifted, the same cells would give 1.49 J/m², or less if those elements reacted in turn", "along (001) this ordered alloy is a stack of pure planes, and the search tried only three of each face's four endings, so which parent compound's layer meets the contact, and a surplus of up to a plane, may come from that limit or from only a slight preference", "the calculated gap is 0.2 to 0.4 eV narrower than the measured one"]}, "run_times": ["structure search with the learned potential PET-MAD, 2 runs (127 to 136 atoms): 661 to 799 s each on 16 vCPUs (AMD EPYC, Intel Xeon).", "r²SCAN relaxation in our DFT code, 2 runs (127 to 136 atoms): 94 to 232 s each on 16 vCPUs (AMD EPYC).", "r²SCAN single point in our DFT code (136 atoms): 1,666 s on 16 vCPUs (Intel Xeon).", "r²SCAN single point in our DFT code (127 atoms): 263 s on 16 vCPUs (Intel Xeon)."]}